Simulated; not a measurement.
{"formula": "AgFe3(SO4)2(OH)6", "space_group": "R-3m", "property": "refractive index and optical absorption", "method": {"name": "r²SCAN+U by independent particles, moved to HSE06's gap, without excitons, local fields, phonons or spin–orbit coupling", "program": "dft", "known_error": "We have no test on magnets, and in our tests on 54 other crystals with direct gaps over 1.2 eV, it missed the refractive index measured below the gap by 3% on average."}, "notes": ["In a magnet one shift for all transitions is crude, and those within an ion's own shell, which colour many such crystals, are missing. Its magnetic order, with its orbitals, has less symmetry than the given structure, and so adds to any difference between polarisations. Domains, or warmth, would average that part out.", "The onsets share the error of HSE06's gap. In our tests on 44 magnetic insulators of 3d metals, HSE06 missed the measured gap, mostly an edge of absorption, by 0.7 eV on average, and was usually too wide.", "The remaining notes are on the crystal's structure and ground state.", "In our tests on oxides, the gap in r²SCAN with a U missed measured ones by 0.5 eV on average, and was about as often too wide as too narrow.", "r²SCAN+U can choose the wrong magnetic order, or give one to a crystal that really has none."], "caution": "Some of these results are doubtful; see the notes after them.", "values": {"refractive_index_at_long_wavelengths": 1.8, "electronic_permittivity": 3.24, "refractive_index_at_589_nm": 1.85, "refractive_index_at_589_nm_by_polarisation": {"across c": 1.86, "along c": 1.82}, "birefringence_at_long_wavelengths": 0.041, "birefringence_at_589_nm": 0.051, "abbe_number": 22, "onset_of_direct_absorption_at_1_per_μm_eV": 3.57, "onset_above_band_gap_eV": 0.06, "onset_of_direct_absorption_at_10_per_μm_eV": 3.68, "direct_absorption_at_589_nm_per_μm": 0, "efficiency_of_an_ideal_solar_cell_0.5_μm_thick_by_direct_absorption_percent": 1.0}, "measured": ["Measured: refractive index 1.8895 (argentojarosite, at 589 nm).", "Measured: refractive index 1.882 (argentojarosite, at 589 nm, in the basal plane).", "Measured: refractive index 1.785 (argentojarosite, at 589 nm, along c)."], "structure": {"cell": {"a": 7.374, "c": 16.433}, "sites": [["Ag", "3a", 0, 0, 0], ["Fe", "9d", 0.5, 0, 0.5], ["H", "18h", 0.1377, 0.8623, 0.5571], ["S", "6c", 0, 0, 0.3132], ["O", "6c", 0, 0, 0.4025], ["O", "18h", 0.1097, 0.8903, 0.7166], ["O", "18h", 0.1252, 0.8748, 0.1325]], "relaxed_in": "r²SCAN+U (U = 2.5 eV on Fe)", "starting_structure": "a measured one from the Crystallography Open Database"}, "ground_state": {"method": "r²SCAN+U", "program": "dft", "energy_above_hull_meV_per_atom": 0, "magnetic_order": "antiferromagnetic"}, "notes_on_the_results": {"notes": ["Every transition is moved up by 1.25 eV, which makes the least direct gap 3.56 eV, as in HSE06. The band gap in HSE06 is 3.51 eV, and without phonons nothing is absorbed between the two.", "The transition across r²SCAN+U's least direct gap is weak: its Kane energy 2|p|²/m is 0.01 eV, as a mean over polarisations (0.02 across c and 0.00 along c). No transition at that point up to 3.0 eV higher has a mean Kane energy of 1 eV.", "The polarisations' onsets lie close together: their spread, from where one reaches 1 per μm to where all do, is 0.06 eV.", "Up to 11 eV, the mean ε₂, smoothed, has peaks of 1.0 at 3.8 eV, 2.1 at 6.1 eV and 1.9 at 8.4 eV.", "The order of its spins splits polarisations that the given structure makes alike, so the spread of the onsets is unsure, and the birefringence may owe something to that order.", "The remaining notes are on the crystal's structure and ground state.", "A non-collinear magnetic order, of which none was calculated, is likely to be lower.", "In its magnetic order, a distortion shifts atoms by up to 0.06 Å, which is averaged out in the structure that is given."]}, "run_times": {"this_property": ["HSE06 single point with band energies (52 atoms, 18 k-points, bands at 7 k-points, spin-polarised): 2.2 min on 32 vCPUs (AMD EPYC).", "r²SCAN+U single point with independent-particle optics, 2 runs (52 atoms, 108 k-points, spin-polarised): 5.0 min (1 k-point for the optics, 98 empty bands) and 2.1 h (156 empty bands) on 16 vCPUs (AMD EPYC).", "Together these used 35 vCPU-hours."]}}